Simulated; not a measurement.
{"formula": "BaSe3", "space_group": "P-42_1m", "property": "Seebeck coefficient against doping and temperature", "of": {"carriers": "holes"}, "method": {"name": "Boltzmann equation at a constant relaxation time, on r²SCAN's bands with spin–orbit coupling and without rVV10", "program": "The DFT code and BoltzTraP2 26.3.1"}, "notes": ["BoltzTraP2 interpolated the bands from 122 k-points that symmetry leaves distinct, and misses further points near the edges by about 1 meV.", "Each mass is that of one parabolic band with as many holes and the same conductivity or Seebeck coefficient.", "The values without an axis are for grains of all orientations side by side.", "While one sign of carrier conducts, the coefficient depends on how the relaxation time changes with energy, and not on its length. The second set of values has scattering in proportion to the density of states, which in doped crystals missed measurements by more, nearly always falling short, and sometimes had the wrong sign.", "Doping only moves the Fermi level in the static crystal's bands, which is crude at 10²¹ per cm³. Phonon drag and polarons are left out, and whether the crystal can be so doped or so heated isn't calculated.", "The remaining notes are on the crystal's structure and ground state.", "The gap in r²SCAN+rVV10 is typically 20 to 30% too narrow, by our tests."], "caution": "Some of these results are doubtful; see the notes after them.", "values": {"net_doping_per_cm3": [1e+18, 1e+19, 1e+20, 1e+21], "seebeck_coefficient_microvolt_per_K": {"300 K": [586, 393, 235, 137], "600 K": [764, 566, 373, 196], "900 K": [766, 612, 415, 221]}, "seebeck_coefficient_with_scattering_by_density_of_states_microvolt_per_K": {"300 K": [449, 255, 89, 60], "600 K": [613, 416, 230, 115], "900 K": [553, 512, 321, 162]}, "seebeck_coefficient_by_axis_microvolt_per_K": {"a": {"300 K": [594, 401, 247, 145], "600 K": [776, 578, 384, 204], "900 K": [776, 620, 423, 226]}, "c": {"300 K": [569, 374, 204, 106], "600 K": [721, 523, 331, 162], "900 K": [720, 578, 382, 192]}}, "conductivity_over_relaxation_time_1e18_per_ohm_m_s": {"300 K": [0.015, 0.14, 1.3, 11], "600 K": [0.012, 0.12, 1.2, 11], "900 K": [0.011, 0.11, 1.1, 10]}, "conductivity_over_relaxation_time_by_axis_1e18_per_ohm_m_s": {"a": {"300 K": [0.016, 0.15, 1.4, 13], "600 K": [0.014, 0.14, 1.4, 14], "900 K": [0.013, 0.13, 1.3, 13]}, "c": {"300 K": [0.013, 0.13, 1.1, 7.1], "600 K": [0.0077, 0.077, 0.74, 6.1], "900 K": [0.006, 0.058, 0.57, 5.1]}}, "undoped_seebeck_coefficient_microvolt_per_K": {"900 K": -404}, "undoped_seebeck_coefficient_with_scattering_by_density_of_states_microvolt_per_K": {"900 K": -663}, "undoped_seebeck_coefficient_by_axis_microvolt_per_K": {"a": {"900 K": -369}, "c": {"900 K": -522}}, "undoped_conductivity_over_relaxation_time_1e18_per_ohm_m_s": {"900 K": 0.0038}, "undoped_conductivity_over_relaxation_time_by_axis_1e18_per_ohm_m_s": {"a": {"900 K": 0.0044}, "c": {"900 K": 0.0025}}, "undoped_carriers_of_each_sign_per_cm3": {"900 K": 9.1e+16}, "fermi_level_below_the_valence_band_top_eV": {"300 K": [-0.1, -0.04, 0.03, 0.12], "600 K": [-0.29, -0.17, -0.05, 0.09], "900 K": [-0.51, -0.33, -0.15, 0.05]}, "conductivity_mass_in_electron_masses": {"300 K": [1.9, 2.0, 2.2, 2.5], "600 K": [2.4, 2.4, 2.4, 2.5], "900 K": [2.7, 2.7, 2.7, 2.8]}, "seebeck_mass_in_electron_masses": {"300 K": [2.1, 2.1, 2.8, 5.3], "600 K": [4.1, 4.1, 4.2, 4.6], "900 K": [3.9, 3.9, 3.9, 3.8]}, "highest_power_factor_over_relaxation_time_1e10_W_per_m_K2_s": {"300 K": 21, "600 K": 43, "900 K": 50}, "doping_at_that_power_factor_per_cm3": {"300 K": 1e+21, "600 K": 1e+21, "900 K": 1e+21}, "seebeck_coefficient_at_that_power_factor_microvolt_per_K": {"300 K": 137, "600 K": 196, "900 K": 221}, "gap_of_these_bands_eV": 1.29}, "structure": {"cell": {"a": 7.297, "c": 4.233}, "sites": [["Ba", "2a", 0, 0, 0], ["Se", "2c", 0, 0.5, 0.1713], ["Se", "4e", 0.1917, 0.6917, 0.4848]], "relaxed_in": "r²SCAN+rVV10", "starting_structure": "a measured one from the Crystallography Open Database"}, "ground_state": {"method": "r²SCAN+rVV10", "program": "dft", "energy_above_hull_meV_per_atom": 0, "magnetic_order": "none"}, "notes_on_the_results": {"notes": ["The undoped crystal's own electrons and holes change the coefficient by 10 μV/K or more up to 10¹⁸ per cm³ at 900 K, and the second set's often at heavier doping and lower temperature too. Those values hang on the gap, and on giving electrons and holes the same relaxation time. r²SCAN usually makes a gap too narrow. HSE06 gives these bands a gap of 1.85 eV.", "The bands have a gap of 1.29 eV, against a gap of 1.35 eV without spin–orbit coupling.", "Within 0.3 eV of their top, the valence bands have maxima at Γ (one valley), at Γ (one valley, 0.09 eV lower) and at X (2 valleys, 0.18 eV lower). Valleys with a barrier of under 15 meV between them count as one.", "The undoped values hang on the gap, and the coefficient above all on the assumption that electrons and holes have the same relaxation time. At 900 K they hold only for a perfect crystal, since a real one's defects can outnumber so few carriers. At 300 and 600 K the gap is too wide for the sums to give them.", "The highest power factor is sought among the dopings of 10¹⁷ to 10²¹ per cm³ that give the coefficient the carriers' own sign, and leave the Fermi level within 0.5 eV of the gap. At 300, 600 and 900 K it is still rising at one of those limits.", "The remaining notes are on the crystal's structure and ground state.", "Learned potentials relaxed some other structures of this formula and put them higher, and DFT didn't calculate them, so one may still be lower."], "on_the_method": {"known_error": "In our only tests with gaps over 1 eV in r²SCAN, on three oxides and TiCoSb, whose gaps reach 2.2 eV, it fell short of all 14 measured coefficients, typically by a third."}}, "run_times": {"this_property": ["r²SCAN single point, 2 runs (8 atoms): 6 s (48 k-points) and 14 s (160 k-points) on 4 vCPUs (Intel Xeon 6975P-C).", "r²SCAN single point with band energies, 4 runs (8 atoms, 48 k-points): from 6 s (bands at 6 k-points) to 34 s (bands at 47 k-points) on 4 vCPUs, summing to 56 s.", "r²SCAN+SOC single point with band energies, 3 runs (8 atoms, 48 k-points): from 17 s (bands at 27 k-points) to 44 s (bands at 103 k-points) on 16 vCPUs (AMD EPYC), summing to 79 s.", "BoltzTraP2, band interpolation and Boltzmann transport (8 atoms, 20 bands, 122 irreducible k-points): 7 s on 4 vCPUs (AMD EPYC).", "BoltzTraP2, band interpolation and search for valleys (8 atoms, 20 bands, 122 irreducible k-points): 3 s on 4 vCPUs (AMD EPYC).", "Together these used 27 vCPU-minutes."]}}